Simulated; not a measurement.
{"formula": "Hf2Co3Si", "space_group": "P6_3/mmc", "property": "Bader charges", "method": {"name": "r²SCAN, with Bader's analysis of the density", "program": "our DFT code", "known_error": "In our tests on over 100 crystals, our DFT code's and VASP's mean charges of an element differed by 0.01 e in the median, and by about 0.3 e at most, in perchlorates, where our DFT code's match a calculation with all the electrons."}, "notes": ["A Bader charge is not an oxidation state: in a salt it's usually smaller, and in an alloy it also counts how the atoms share the space.", "Our own script averages the atoms' charges, and gives any maximum of the density on a bond between two like atoms of a non-metal or metalloid to those atoms.", "Electrons between the atoms, as in an electride, count as an atom's unless the density has a maximum there.", "The values leave out spin–orbit coupling.", "The remaining notes are on the crystal's structure and ground state.", "r²SCAN puts the magnetic metals Cr, Fe and Co too low in energy beside many of their compounds, so one that has been made can seem unstable, most of all where that element is among its competing phases."], "values": {"mean_charges_e": {"Hf": 1.48, "Co": -0.85, "Si": -0.41}, "mean_basin_volumes_Å3": {"Hf": 13.0, "Co": 13.5, "Si": 13.8}}, "structure": {"cell": {"a": 4.963, "c": 7.511}, "sites": [["Hf", "4f", "1/3", "2/3", 0.06], ["Co", "6h", 0.8315, 0.663, 0.25], ["Si", "2a", 0, 0, 0]], "relaxed_in": "r²SCAN", "starting_structure": "a calculated one from the Open Quantum Materials Database"}, "ground_state": {"method": "r²SCAN", "program": "our DFT code", "energy_above_hull_meV_per_atom": 41, "magnetic_order": "none"}, "run_times": {"this_property": ["Our DFT code, r²SCAN single point with Bader charges (12 atoms, 700 k-points): 28 s on 4 vCPUs (AMD EPYC)."]}}